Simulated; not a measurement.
{"formula": "Ca2ZnGa", "space_group": "Fm-3m", "property": "plasma frequency and Fermi velocity", "method": {"name": "r²SCAN", "program": "The DFT code and BoltzTraP2 26.3.1", "known_error": "In our tests on 28 metals, its plasma frequencies missed the measured ones by 13% in the median and were mostly too high, most of all in the magnets Fe and FeSn, at 1.7 and 2.6 times the measured."}, "notes": ["BoltzTraP2 interpolated the bands from 195 irreducible k-points. The sums over the Fermi surface are at 300 K, without spin–orbit coupling. The plasma frequency is Drude's, unscreened. All electrons are taken to have one mean free path λ, which isn't calculated. Correlations that make electrons heavier are left out."], "values": {"plasma_frequency_eV": 5.54, "rms_fermi_velocity_1e5_m_per_s": 8.04, "resistivity_times_mean_free_path_1e-16_ohm_m2": 13.3}, "structure": {"cell": {"a": 7.297}, "sites": [["Ca", "8c", 0.25, 0.25, 0.25], ["Zn", "4a", 0, 0, 0], ["Ga", "4b", 0.5, 0.5, 0.5]], "relaxed_in": "r²SCAN", "starting_structure": "a calculated one from the Materials Project"}, "ground_state": {"method": "r²SCAN", "program": "dft", "energy_above_hull_meV_per_atom": 33, "magnetic_order": "none"}, "notes_on_the_results": {"notes": ["On their own k-mesh, these sums have 0.44 states per eV and atom at the Fermi level."]}, "run_times": {"this_property": ["r²SCAN single point with band energies, 5 runs (4 atoms, 8×8×8 k-mesh): from 7 s (bands at 35 k-points) to 12 s (bands at 320 k-points) on 4 vCPUs (AMD EPYC), summing to 47 s.", "BoltzTraP2, band interpolation and Boltzmann transport, 3 runs (4 atoms, 3 bands): from 9 s (195 irreducible k-points) to 13 s (84 irreducible k-points) on 4 vCPUs (AMD EPYC), summing to 33 s.", "Together these used 5.3 vCPU-minutes."]}}